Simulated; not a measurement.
{"series": "The residual resistivity of W (bcc) with Sn on sites of W", "what_changes": "their number", "about": "These values are gathered from the members' own records, and the series may have further members that aren't given here. A pair of members is compared in the methods that have both. The methods disagree on it if two put it in opposite orders, each by more than any stated margin, and it's otherwise too close to tell if one is within that margin. Signs are counted likewise. A percentage is null where the mean size is within the margin. Agreement between methods doesn't show that they're right.", "quantities": [{"quantity": "the residual resistivity, in µΩ·cm", "methods_and_checks": ["The Kubo–Greenwood formula on plane-wave DFT in VASP, with our own extrapolation from an added scattering rate η to none, in three random supercells of about 200 sites, with their atoms at rest after relaxations by a learned potential and then PBEsol. The cells' scatter leaves a value unsure by several per cent or more, in all the methods alike, so close members' order is unsure. We didn't calculate whether a crystal would hold so much disorder. We compared about 680 of our results with about 3 defects for each 100 sites, in PBEsol, with the dilute limit by another method and program, which they needn't match exactly. In hosts with ample carriers, about 530 defects with no spin gave a median of 0.99 times that limit, with four fifths between 0.78 and 1.22 times, and all between 0.3 and 2.5. Another 70 weak scatterers, whose limit is under 5 µΩ·cm, gave 0.8 to 2.3 times, and 34 that were run with spin 0.2 to 1.9. In semimetals and other hosts with few carriers, 46 gave 0.1 to 3.3 times. That leaves out the cases that we call unresolved and ten whose guests lay in another place, and no larger amount was compared. The functionals share these errors, so their spread is no bound on them. This method narrowly passed its lab check on crystals. r²SCAN (or PBEsol, for three with moments) was off by a factor of 1.32 on average, where our limit for passing is 1.35, against the measured residual resistivities of 21 crystals with 2 to 26% of vacancies or solutes. It gave 0.6 to 1.3 times the measured value, but 3.5 times for one nitride whose perfect crystal is unstable. It put in the right order all ten pairs that differ only in amount, and whose measured values differ by over 20%. None had interstitials or exchanged atoms, and none was of NiAl, TiN, Ru, Mo, Rh or Ir."], "members": [{"member": "3.0 for each 100 of all its sites", "note": "Spin–orbit coupling, which these values lack, raised the resistivity of a lone defect of their sort by 48% in our other runs.", "r²SCAN": 32.0, "PBEsol": 26.5, "LDA": 24.7}, {"member": "6.0 for each 100 of all its sites", "note": "Spin–orbit coupling, which these values lack, raised the resistivity of a lone defect of their sort by 48% in our other runs.", "r²SCAN": 83.3, "PBEsol": 73.0, "LDA": 67.0}], "agreement": {"margin": 2.0, "all methods": {"on_each_member's_sign": {"agree": 2, "disagree": 0}, "on_each_pair's_order": {"agree": 1, "disagree": 0}}, "PBEsol against r²SCAN": {"on_each_member's_sign": {"agree": 2, "disagree": 0}, "on_each_pair's_order": {"agree": 1, "disagree": 0}, "mean_difference": -7.9, "mean_absolute_difference_as_percent_of_the_mean_size": 13.7, "mean_absolute_difference_in_changes_between_members_as_percent_of_their_mean_size": 9.4}, "LDA against r²SCAN": {"on_each_member's_sign": {"agree": 2, "disagree": 0}, "on_each_pair's_order": {"agree": 1, "disagree": 0}, "mean_difference": -11.8, "mean_absolute_difference_as_percent_of_the_mean_size": 20.5, "mean_absolute_difference_in_changes_between_members_as_percent_of_their_mean_size": 17.5}}}]}